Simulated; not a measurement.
{"formula": "Sc4Ni3Pt", "space_group": "R-3m", "property": "electric field gradients and quadrupole couplings", "method": {"name": "r²SCAN", "program": "our DFT code", "known_error": "These runs use's own PAW data, which differ from the ground state's."}, "notes": ["The gradients are for atoms at rest. Vzz is the tensor's principal value of largest size. A coupling is the size of eQVzz/h, for the isotope's tabulated quadrupole moment Q (Stone, IAEA, INDC(NDS)-0833, 2021). A site's number counts its element's sites in the structure's order.", "Spin–orbit coupling is left out, which can move the gradients at and beside Pt. In our tests it moved some heavy elements' by next to nothing, and Bi's in Bi₂Se₃ by over half.", "We haven't compared a gradient at Pt with measurement, so the known error doesn't cover it."], "values": {"sites": {"Sc1": {"Vzz_1e21_V_per_m2": 0.67, "asymmetry": 0.0, "isotope": "45Sc", "quadrupole_coupling_size_MHz": 3.57, "highest_NQR_line_MHz": 0.764}, "Sc2": {"Vzz_1e21_V_per_m2": -0.74, "asymmetry": 0.0, "isotope": "45Sc", "quadrupole_coupling_size_MHz": 3.91, "highest_NQR_line_MHz": 0.838}, "Ni1": {"Vzz_1e21_V_per_m2": 0.65, "asymmetry": 0.0, "isotope": "61Ni", "quadrupole_coupling_size_MHz": 2.55, "highest_NQR_line_MHz": 1.28}, "Ni2": {"Vzz_1e21_V_per_m2": -0.07, "asymmetry": 0.0, "isotope": "61Ni", "quadrupole_coupling_size_MHz": 0.267, "highest_NQR_line_MHz": 0.134}, "Pt": {"Vzz_1e21_V_per_m2": -2.4, "asymmetry": 0.0, "Vzz_axis": "along c (towards a neighbouring Sc)"}}}, "structure": {"cell": {"a": 4.503, "c": 22.066}, "sites": [["Sc", "6c", 0, 0, 0.1223], ["Sc", "6c", 0, 0, 0.3726], ["Ni", "3a", 0, 0, 0], ["Ni", "6c", 0, 0, 0.25], ["Pt", "3b", 0, 0, 0.5]], "relaxed_in": "r²SCAN", "starting_structure": "a calculated one from the Alexandria database"}, "ground_state": {"method": "r²SCAN", "program": "our DFT code", "energy_above_hull_meV_per_atom": 5, "magnetic_order": "none"}, "notes_on_the_results": {"notes": ["By Löwdin's projections in our DFT code, Pt's d orbitals hold 9.00 electrons, and dxy + dx²−y² − (dxz + dyz)/2 − dz² is 0.00, with z along the axis of Vzz. These counts move charge from anions to cations, so they compare only between sites with like neighbours, and to about 0.03 electron. A positive imbalance makes Vzz more positive, but uneven p orbitals, which aren't counted, often outweigh it.", "The gradient at Pt is what is left of large parts that cancel.", "The gradient at Ni1 and Ni2 is less sure than the known error says. In our repeats of gradients over 0.3 × 10²¹ V/m² that passed our other checks, our DFT code's and VASP's sizes differed by over a quarter at 17 of 48 sites of Ni, against 4% of the sites of most other elements.", "At Sc1, Sc2, Ni1 and Ni2, a coarser mesh of k-points may change the gradient by up to a quarter, or by 0.04 × 10²¹ V/m² where it is small."]}, "run_times": {"this_property": ["Our DFT code, r²SCAN single point with electric field gradients (8 atoms, 2,916 k-points): 86 s on 4 vCPUs (Intel Xeon).", "Our DFT code, r²SCAN single point with electric field gradients on a coarser k-mesh as a check (8 atoms, 1,372 k-points): 51 s on 4 vCPUs (Intel Xeon).", "Our DFT code, r²SCAN single point (8 atoms, 864 k-points): 26 s on 4 vCPUs (AMD EPYC).", "Together these used 11 vCPU-minutes."]}}